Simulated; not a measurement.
{"step": "Ti(N(CH3)2)3(Cp)* → Ti(N(CH3)2)3* + (Cp)*", "covered_by": "Si*, 16 in the cell, or 8.8 a nm²", "abbreviations": {"Cp": "cyclopentadienyl, C5H5"}, "face": "C54-TiSi₂(111)", "about": "Part of a network of reactions for the thermal atomic layer deposition of TiSi2 on itself. The slab was cut from the crystal at rev-vdW-DF2's lattice (a = 4.805, b = 8.267, c = 8.541 Å), and is 6.9 Å thick, with its lowest 42% of atoms held and Si outermost. In rev-vdW-DF2 it had the lowest surface energy of 26 endings of 9 low-index faces that aren't polar, each in its smallest cell, at chemical potentials midway between those of the film's equilibria with its two neighbouring solids. In rev-vdW-DF2's tests of this slab with Cl, CO and an adatom, a finer k-mesh than the energies' moved an energy of adsorption by up to 0.01 eV (1.1%), a wider cell (where the site was the same) by 0.006 eV (0.5%), and more held layers by 0.04 eV (3.5%), where the percentages are of those energies' mean size. The film is taken to be this form of the crystal, though it may grow in another, or be amorphous.", "method": "Plane-wave PAW DFT in our DFT code. rev-vdW-DF2 made the structures and vibrations, from starts that learned potentials proposed, and r²SCAN+rVV10, optB88-vdW and RPBE are single points on those structures. optB88-vdW is close kin to rev-vdW-DF2, so their agreement shows little. RPBE has no dispersion, so it binds large fragments too weakly, to the slab and to each other. A star marks what is adsorbed. Energies are electronic, with no zero-point energy unless they say so. PET-MAD ran with D3 dispersion. The slab is Ti32Si64, with its lowest 40 atoms held, in a cell of 1.82 nm² by 30 Å, with a dipole correction. Its k-mesh is 2×2 shifted for structures and 2×2 shifted for energies, which are extrapolated from a Gaussian smearing of 0.2 eV. Each energy had a search for lower electronic states. rev-vdW-DF2's also tested for a magnet, and the other methods have spin only where it found one. In a bond or a structure the slab's atoms are marked (s) and the layer's (l), and z is from the slab's highest atom under the layer alone. Atoms count as bonded within 1.22 times the sum of their covalent radii plus 0.1 Å, and hollows of different stacking aren't told apart. Wavenumbers are with the slab held still, so by the reduced mass the stretch of a bond to one of its atoms is too low, by up to about half where that atom is much the lighter. The layer is held still too, so the stretch of a heavy atom's bond to one of its light atoms can be several times too low. The layer serves as the surface. Its atoms stay near their places in the lowest arrangement found in which all touch the slab, and none of the slab's moves by over about 1.8 Å. Each energy is taken against that layer alone. Whatever the equation names is added to the whole layer. Whether such a layer would form, or last at a process's temperature, isn't tested here. Each reactant and product is at its lowest found, in a cell of its own with the whole layer. But Ti(N(CH3)2)3(Cp)* was sought by landing the free molecule, so a lower form may lie behind a barrier. A path may pass through such a form, and the values still count from the given one.", "the_layer_alone_in_rev-vdW-DF2": {"copies_by_their_bonds": {"Si to 2 Si and 1 Ti": 7, "Si to 4 Si and 2 Ti": 5, "Si to 2 Si and 2 Ti": 2, "Si to 3 Si and 2 Ti": 1, "Si to 1 Si and 1 Ti": 1}, "contacts_of_bonding_length_between_copies": {"Si–Si": 14}, "it_rebuilds_the_face": "It moves atoms of the slab by up to about 1.2 Å."}, "search": "The learned potential PET-MAD began 32 scans, and refined the lowest. DFT tried 3 of its lowest paths, and a lower one may exist. Moves between sites are taken to be faster than the step.", "known_errors": ["Against 15 barriers of small molecules on Ru, Rh, Ir and NiAl, derived from measurements (three are those of functionals that match molecular beams, one of them RPBE), the mean absolute error was 0.41 eV (46% of the mean size) in rev-vdW-DF2, 0.50 (55%) in r²SCAN+rVV10, 0.35 (39%) in optB88-vdW and 0.16 (18%) in RPBE. On average rev-vdW-DF2 put the 7 from the gas 0.56 eV (77%) too low, the 5 splittings on the surface 0.29 eV (31%) too low and the 3 recombinations 0.28 eV (22%) too high. In rev-vdW-DF2, 29 differences between them of over 0.2 eV (0.87 on average) were 58% off, and 86% had the right sign. So rev-vdW-DF2 missed our pass mark (0.2 eV and 25%, with differences under 50% off and 85% right in sign). RPBE met it. Trends between faces are barely tested. No measured case had a halogen, a precursor or a large ligand, or was on Mo or a silicide.", "In all 26 whole reactions that were checked against tabulated enthalpies (of metal halides, carbonyls and RuO₄), all four methods put the way from the gaseous precursor to the film too far uphill, by a mean 1.6 to 1.9 eV a molecule (47% to 57% of the mean size). Their spread doesn't show this error, and how it's shared among the steps is unknown.", "That check is of clean faces. Among spectators only two values were checked, water's binding among O on Ru and CO's barrier to burning among O on Rh (with 0.44 of a layer, against the measured 0.5), and the mean absolute error was 0.18 eV (20% of the mean size) in rev-vdW-DF2, 0.33 (37%) in r²SCAN+rVV10, 0.18 (21%) in optB88-vdW and 0.27 (30%) in RPBE. These are too few for a pass.", "A lower arrangement may exist. A fragment that is no step's reactant has seldom had such a start.", "Of 161 random states and tops on covered faces, a search twice as long from another seed found one lower by over 0.1 eV for 29 (18%), by 1.12 eV at most, and only a higher one for 25. It found one for 1 of the 2 that had none.", "In 14 random cases with no spin in the narrower cells, VASP's r²SCAN+rVV10 gave the saddles' heights over their two ends within 0.008 eV of this program's on average (1.0% of their mean size), and 0.04 eV at worst."], "outcome": "The top is a saddle that was converged on DFT's forces, with a negative curvature along its mode. DFT relaxations from its two sides gave the structures before and after it. Those could stop at 0.05 eV/Å, so either may be a shelf and no true minimum.", "top_above_the_reactants_eV": {"covered": {"rev-vdW-DF2": 1.34, "r²SCAN+rVV10": 1.56, "optB88-vdW": 1.26, "RPBE": 1.11, "range": "0.45 eV, 34% of their mean size (0.30 eV without RPBE)"}, "clean": {"rev-vdW-DF2": 1.17, "r²SCAN+rVV10": 1.27, "optB88-vdW": 1.17, "RPBE": 1.32}}, "top_above_the_free_molecule_eV": {"covered": {"r²SCAN+rVV10": -0.06, "optB88-vdW": -0.33, "RPBE": 1.46, "signs": "differ, but only by RPBE's"}, "clean": {"rev-vdW-DF2": -0.07, "r²SCAN+rVV10": -0.09, "optB88-vdW": -0.21, "RPBE": 1.8}}, "rise_of_the_top_from_the_clean_face_eV": {"r²SCAN+rVV10": 0.02, "optB88-vdW": -0.12, "RPBE": -0.34, "signs": "too near zero to tell"}, "rates": {"about": "By transition-state theory, at kT/h over the highest in free energy of the top and the two sides, with no tunnelling, diffusion or count of equivalent paths. Where two fragments meet, a constant is per site, and is to be multiplied by both coverages. The adsorbate's atoms vibrate harmonically on a rigid slab, with imaginary modes and those under 50 cm⁻¹ raised to that, which understates the entropy of what is loosely bound. They leave out the layer's own vibrations and the entropy of its arrangements. The products apart have no energy here, so no rise to them is counted.", "°C": [200, 300, 400], "forward": {"rev-vdW-DF2_zero_point_change_to_the_top_eV": -0.11, "rev-vdW-DF2_prefactor_over_the_top_at_300_°C_per_s": "8.7e+13", "log10_rate_constant_per_s": {"rev-vdW-DF2": [0.7, 3.1, 4.8], "r²SCAN+rVV10": [-1.6, 1.2, 3.1], "optB88-vdW": [1.6, 3.9, 5.4], "RPBE": [3.2, 5.2, 6.5], "range": [4.8, 4.0, 3.4], "range_without_RPBE": [3.2, 2.7, 2.3]}}, "from_the_gas": {"about": "Of an ideal gas that is trapped at every collision, and then either leaves or takes this step, on 15 sites a nm².", "collisions_per_site_and_s_at_10_Pa": [5200.0, 4700.0, 4300.0], "log10_chance_per_collision": {"rev-vdW-DF2": [-5.3, -5.4, -5.4], "r²SCAN+rVV10": [-6.0, -6.0, -5.9], "optB88-vdW": [-3.1, -3.6, -3.9], "RPBE": [-22.2, -19.4, -17.3], "range": [19.1, 15.8, 13.4], "range_without_RPBE": [2.9, 2.4, 2.0]}}}, "in_rev-vdW-DF2": {"apart": {"Ti(N(CH3)2)3(Cp)*": "N to 1 Si", "Ti(N(CH3)2)3*": "Ti to 2 Si; N to 1 Si"}, "along_the_path": {"before": {"eV_against_the_top_on_the_structures_mesh": -1.33, "parting_Ti1–C33_Å": 2.41, "bonded": "N to 1 Si"}, "top": {"eV_against_the_top_on_the_structures_mesh": 0.0, "parting_Ti1–C33_Å": 3.1, "bonded": "Ti to 1 Si; C to 1 Si"}, "after": {"eV_against_the_top_on_the_structures_mesh": -0.03, "parting_Ti1–C33_Å": 3.77, "bonded": "Ti to 1 Si; C to 1 Si"}}, "at_the_top": {"bonds_to_the_slab_Å": {"Ti1–Si(l)": [2.83], "C31–Si(l)": [2.08]}, "own_bonds_Å": {"Ti1–N6": 1.89, "C2–N6": 1.45, "N6–C7": 1.46, "Ti1–N15": 1.88, "C11–N15": 1.46, "N15–C16": 1.45, "Ti1–N24": 1.91, "C20–N24": 1.45, "N24–C25": 1.45, "C29–C31": 1.47, "C31–C33": 1.47, "C33–C35": 1.38, "C29–C37": 1.37, "C35–C37": 1.44}, "bader_charge_e": 0.01, "bader_charges_e": {"Ti1": 1.83, "C2": 0.35, "N6": -1.11, "C7": 0.31, "C11": 0.3, "N15": -1.1, "C16": 0.35, "C20": 0.35, "N24": -1.11, "C25": 0.34, "C29": -0.07, "C31": -0.46, "C33": -0.12, "C35": -0.06, "C37": -0.04}, "work_function_eV": {"the_layer_alone": 4.85, "with_it": 3.93}, "wavenumbers_cm-1": "22i 6i 40 50 59 72 82 85 95 104 113 118 128 139 141 161 170 185 192 199 205 212 225 253 266 272 291 307 312 338 346 358 371 546 561 575 588 603 704 737 801 809 852 876 895 919 938 947 959 978 1030 1033 1035 1037 1046 1050 1056 1065 1096 1097 1100 1103 1135 1139 1144 1215 1231 1234 1240 1275 1370 1379 1384 1386 1393 1395 1402 1405 1407 1411 1416 1422 1429 1431 1434 1435 1440 1451 1452 1455 1501 2859 2860 2863 2870 2872 2879 2901 2904 2909 2914 2915 2917 2928 2968 2982 2996 3021 3040 3056 3080 3105 3113 3128", "structure_Å": "Ti1 0.00 0.00 4.00; C2 1.18 2.45 5.40; H3 2.11 2.40 6.01; H4 0.33 2.33 6.08; H5 1.14 3.46 4.95; N6 1.19 1.42 4.38; C7 2.37 1.54 3.52; H8 2.39 0.74 2.76; H9 3.30 1.47 4.12; H10 2.38 2.51 2.98; C11 -0.03 -2.71 3.55; H12 0.00 -3.51 4.32; H13 -1.07 -2.33 3.51; H14 0.19 -3.16 2.57; N15 0.91 -1.64 3.86; C16 2.29 -2.08 3.90; H17 2.96 -1.23 4.11; H18 2.43 -2.84 4.69; H19 2.59 -2.54 2.94; C20 -1.16 -1.32 6.46; H21 -0.51 -2.14 6.11; H22 -0.85 -1.06 7.49; H23 -2.20 -1.70 6.52; N24 -1.06 -0.17 5.58; C25 -1.84 0.94 6.10; H26 -1.79 1.82 5.44; H27 -2.91 0.68 6.20; H28 -1.47 1.24 7.10; C29 -3.33 3.09 3.43; H30 -3.26 4.18 3.43; C31 -2.40 2.21 2.70; H32 -1.34 2.48 2.64; C33 -2.83 0.85 3.06; H34 -2.43 -0.07 2.63; C35 -4.00 0.94 3.78; H36 -4.61 0.10 4.10; C37 -4.30 2.33 4.02; H38 -5.17 2.70 4.56; Si(l) -0.04 0.15 1.17; Si(l) -2.96 2.38 0.70"}}, "notes": ["Ti(N(CH3)2)3(Cp)* is taken as it lands from the gas, with no full bond from its Ti to the slab. A form with one may be much lower, and may be the one in which it lands on another face.", "In RPBE the reactant lies above the free molecule at this structure, so barriers and rates from that state mean little there."], "run_times": ["a search for a fragment's layers with the learned potential PET-MAD (136 atoms): 6,369 s on 16 vCPUs (AMD EPYC).", "anneals by molecular dynamics, and relaxations with a learned potential, and not DFT (112 atoms): 98 s on one shared H100.", "relaxations with a learned potential, and not DFT (112 atoms): 3 s on one shared H100.", "rev-vdW-DF2 relaxation of a slab in our DFT code, 4 runs (112 atoms): 106 to 187 s each on 16 vCPUs (AMD EPYC).", "rev-vdW-DF2 single point on a slab in our DFT code, with a search for lower electronic states, 4 runs (112 to 150 atoms): 86 to 318 s each on 16 vCPUs (AMD EPYC, Intel Xeon).", "a search for a fragment's poses with the learned potential PET-MAD (150 atoms): 1,742 s on 16 vCPUs (Intel Xeon).", "a search for a step's saddles with the learned potential PET-MAD (150 atoms): 3,273 s on 16 vCPUs (AMD EPYC).", "rev-vdW-DF2 search for a saddle and its ends in our DFT code, with the learned potential PET-MAD choosing the steps (150 atoms): 16,587 s on 16 vCPUs (Intel Xeon).", "r²SCAN+rVV10 single point on a slab in our DFT code, with a search for lower electronic states, 2 runs (112 to 150 atoms): 326 to 449 s each on 16 vCPUs (Intel Xeon).", "optB88-vdW single point on a slab in our DFT code, with a search for lower electronic states, 2 runs (112 to 150 atoms): 88 to 123 s each on 16 vCPUs (Intel Xeon).", "RPBE single point on a slab in our DFT code, with a search for lower electronic states, 2 runs (112 to 150 atoms): 36 to 75 s each on 16 vCPUs (AMD EPYC, Intel Xeon).", "rev-vdW-DF2 force constants of an adsorbate by finite differences in our DFT code, 7 runs (150 atoms): 865 to 1,605 s each on 16 vCPUs (AMD EPYC, Intel Xeon)."]}